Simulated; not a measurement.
{"formula": "Ba2Pd(AsO4)2", "space_group": "C2/m", "property": "elastic stiffness", "method": {"name": "r²SCAN, from the stresses under strains of about 1% with the atoms relaxed, at 0 K", "program": "dft", "known_error": "In our tests of r²SCAN on semiconductors and insulators without moments, the bulk modulus was typically 6% from the measured one (167 crystals), and the shear modulus 4%, mostly too high (57)."}, "notes": ["The constants are the independent ones, in Voigt's notation, with x along a and y in the plane of a and b.", "The first three moduli are a polycrystal's, as Hill's means of Reuss's and Voigt's bounds, and they give the sound speeds and the Debye temperature. The hydrostatic bulk modulus is a single crystal's, in the limit of zero pressure. The minimum conductivity is Cahill's estimate of what vibrations alone would carry in the same solid fully disordered, at high temperature, and isn't the crystal's.", "An elastically stable crystal can still have unstable vibrations.", "The remaining notes are on the crystal's structure and ground state.", "In our tests on compounds of Rh, Ir, Pd, Pt or Au with oxygen or a halogen, the gap in r²SCAN was typically 30 to 50% narrower than HSE06's, which may itself be too wide."], "caution": "Some of these results are doubtful; see the notes after them.", "structure": {"cell": {"a": 12.477, "b": 5.365, "c": 7.104, "beta": 106.21}, "sites": [["Ba", "4i", 0.3284, 0, 0.2849], ["Pd", "2a", 0, 0, 0], ["As", "4i", 0.3644, 0, 0.7946], ["O", "4i", 0.2336, 0, 0.6441], ["O", "4i", 0.4567, 0, 0.6657], ["O", "8j", 0.1268, 0.2488, 0.0512]], "relaxed_in": "r²SCAN", "starting_structure": "a calculated one, made by putting other elements into a structure from the Materials Project or the Crystallography Open Database and relaxing it with the learned potential PET-OMat"}, "values": {"bulk_modulus_GPa": 57.5, "shear_modulus_GPa": 20.7, "young_modulus_GPa": 55.5, "poisson_ratio": 0.34, "elastically_stable": true, "elastic_constants_GPa": {"C11": 99.8, "C12": 45.0, "C13": 31.3, "C22": 138, "C23": 28.4, "C33": 84.2, "C44": 11.6, "C55": 21.7, "C66": 17.6, "C15": 2.1, "C25": 5.6, "C35": -4.7, "C46": 7.1}, "density_g_per_cm3": 4.79, "hydrostatic_bulk_modulus_GPa": 55.9, "bulk_modulus_bounds_GPa": [55.9, 59.0], "shear_modulus_bounds_GPa": [16.8, 24.6], "universal_anisotropy_index": 2.4, "bulk_over_shear_modulus": 2.78, "young_moduli_along_x_y_z_GPa": [78.7, 113, 71.0], "linear_compressibilities_along_x_y_z_per_TPa": [5.69, 3.63, 8.56], "longitudinal_sound_speed_km_per_s": 4.21, "transverse_sound_speed_km_per_s": 2.08, "mean_sound_speed_km_per_s": 2.33, "debye_temperature_K": 267, "minimum_lattice_thermal_conductivity_W_per_m_K": 0.69}, "ground_state": {"method": "r²SCAN", "program": "dft", "energy_above_hull_meV_per_atom": 13, "magnetic_order": "none"}, "notes_on_the_results": {"notes": ["The crystal is so anisotropic that its polycrystal's shear modulus, and what follows from that, is only a rough guide."]}, "run_times": {"this_property": ["r²SCAN relaxation in a fixed cell for the elastic constants, 9 runs (13 atoms, 96 k-points): from 10 s (2 steps) to 32 s (5 steps) on 16 vCPUs (AMD EPYC), summing to 3.0 min."]}}